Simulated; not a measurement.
{"material": "amorphous Ge₀.₆Al₀.₄O₁.₈ on Si", "family": "amorphous insulators on silicon, germanium and other cubic channels", "design": {"channel": "Si", "host": "Ge", "guest": "Al", "share": 0.4, "nitrogen": 0}, "what": "band alignment of amorphous Ge₀.₆Al₀.₄O₁.₈ and Si(001), as the mean of 10 stacks", "method": "A stack is periodic, with two abrupt interfaces on Si(001), and has no native oxide, interlayer, hydrogen or fixed charge. The insulator has just enough extra anions to take the electrons of the faces' cut bonds. The insulator was melted and quenched between the faces by the learned potential PET-MAD, with every mass set to 25 u, under restraints that keep the channel whole, its back bonds free of anions, the anions apart and the film unpolarised. Then r²SCAN relaxed it for up to about eight steps at one k-point, with the channel's inner planes held, and lined up the two sides by the potentials at their atoms. The insulator's edges are medians over 6 cells of the glass alone, which PET-MAD quenched and r²SCAN relaxed. They are from PBE0 with 1/ε∞ of exact exchange, in one snapshot of PET-MAD's zero-point and 300 K vibrations. The channel's edges are HSE06's at r²SCAN's lattice, with the valence edge raised as spin–orbit coupling raises r²SCAN's. The code is our DFT code, but for the channel's lattice and spin–orbit shift and the glass's ε∞, which are VASP's. The optical permittivity is from r²SCAN in VASP.", "check_against_measurements": {"summary": "This method failed its check, against internal photoemission from one group on 12 channels and photoemission from seven groups on silicon. Between channels, a change in the insulator's conduction edge over the channel's valence edge was 0.68 eV off (root mean square), where 0.5 was allowed and predicting no change gives 0.70. A change of insulator was 0.69 eV off for electrons, against 0.64, and 0.87 for holes, against 0.92. Without silica, both were about twice as far off as predicting no change. Against internal photoemission, the conduction edges of insulators other than silica lay 0.5 eV too low on silicon, on average, and 0.5 eV too high on germanium. Barriers for holes were 0.7 eV too high on average, and Al₂O₃'s and HfO₂'s on silicon 0.9 to 2.3 eV too high. Nine of the alloy channels weren't compared, SiGe among them. The channel's gap, which the barrier for electrons subtracts, is unchecked, as are the density, the permittivity and the bonds.", "properties": {}}, "caveats": ["The potential feels no long-range field, and it sets where the ions near the interface end up, and so the interface's dipole. Melting eight pairs again in r²SCAN moved their mean barriers by up to 0.7 eV, and the standard errors leave that out.", "A stack has a gap if r²SCAN gives it over 0.3 eV at its one k-point. The others are averaged in, and the mean is unsound if they are the majority.", "By our own rule, a cell is partly crystallised if its cations' strongest Bragg peak is over half a perfect crystal's. Glassy ones have 0.15 to 0.4 of it, and some lie between.", "The hybrid's gaps of these glasses can miss those of real films by about 2 eV either way. Silica's is 9.9 eV against a measured 8.9 (Afanas'ev and Stesmans, 2000)."], "percent_of_stacks_with_a_gap": 10.0, "channel_gap_ev": 1.117, "values": {"electron_barrier_ev": null, "hole_barrier_ev": null, "insulator_gap_ev": 6.662, "density_g_cm3": 3.219, "optical_permittivity": 2.498}, "standard_errors_of_sampling": {"electron_barrier_ev": 0.292, "hole_barrier_ev": 0.285, "insulator_gap_ev": 0.145, "density_g_cm3": 0.047, "optical_permittivity": 0.027}, "standard_deviation_between_stacks_ev": 0.87, "with_the_glass_edges_from": {"r2scan": {"electron_barrier_ev": null, "hole_barrier_ev": null}, "hse06": {"electron_barrier_ev": null, "hole_barrier_ev": null}, "dielectric_dependent_pbe0_at_rest": {"electron_barrier_ev": null, "hole_barrier_ev": null}}, "partly_crystallised_but_counted_with_the_rest": {"stacks": "0 of 10", "cells_of_the_glass": "0 of 6"}, "definitions": "The barrier for holes is the channel's valence edge less the insulator's, and that for electrons is the insulator's conduction edge less the channel's. By our own rule, the glass's valence edge passes over one filled level for every 20 anions, which in oxides usually puts it 0.2 to 0.7 eV under the highest, and with nitrogen can put it further. Its conduction edge passes over up to as many empty levels that are spread over fewer than ten atoms.", "notes_on_the_results": {"why_null": "Most of this design's stacks have no gap, so charge can cross their interfaces and pin the line-up. The mean barriers are left null, as are those of each stack with no gap."}, "run_times": ["r²SCAN and HSE06 on the channel's crystal in our DFT code (8 atoms): 26 s on 16 vCPUs (Intel Xeon).", "melt, quench and vibrations of the glass with PET-MAD, 6 runs (112 atoms): 2,410 to 2,509 s each on 4 vCPUs (AMD EPYC).", "r²SCAN relaxation of the glass in our DFT code, 6 runs (112 atoms): 117 to 485 s each on 16 vCPUs (AMD EPYC, Intel Xeon).", "levels of the glass in our DFT code, once with HSE06 and twice with dielectric-dependent PBE0, 6 runs (112 atoms): 287 to 1,444 s each on 16 vCPUs (AMD EPYC, Intel Xeon).", "melt and quench of the insulator on the channel with PET-MAD, 10 runs (230 atoms): 515 to 1,377 s each on 16 vCPUs (AMD EPYC, Intel Xeon).", "r²SCAN relaxation of the stack in our DFT code, 10 runs (230 atoms): 91 to 261 s each on 16 vCPUs (AMD EPYC, Intel Xeon)."]}